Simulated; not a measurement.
{"material": "amorphous Sb₄₀Ge₁₄Se₄₆", "family": "selector and phase-change alloys", "design": {"base": "Se", "second": "Ge", "second_percent": 14, "third": "Sb", "third_percent": 40, "fourth": null, "fourth_percent": 0}, "nominal_atomic_percent": {"Ge": 14.0, "Sb": 40.0, "Se": 46.0}, "method": "A learned potential (a NEP) cooled 6 melts of about 100 atoms (starting temperature 1200 K) at 0.7 K/ps, under 0.3 GPa, and another, PET-MAD, annealed them. r²SCAN+rVV10 then relaxed each glass's atoms and volume at 0 K. The melts were cooled under a load, which was chosen to bring six trial glasses near their measured densities. So fast a quench leaves more disorder than a real glass has, and the composition may really crystallise or unmix. The cells were relaxed in r²SCAN+rVV10 at one k-point, without spin, first by VASP and then more tightly by our DFT code, which moved a cell's atoms by up to 0.26 Å. The density, the neighbours, the spectrum and HSE06's levels are our DFT code's, of the cells as it left them. The moduli, the formation energy and any dielectric constant are VASP's, of the cells as VASP had left them. A cell counts as relaxed if no force is over 0.15 eV/Å. A learned potential proposes how the ions follow a strain or a field, and directions in which it slides are pinned. That can leave one cell's modulus a fifth too high. The moduli are Voigt's averages, an upper bound. Neighbours are counted within 0.4 Å of the sum of their covalent radii but not across four-membered rings, and their means are over the atoms. The mean bond length averages each kind of bond's median. The formation energy is from the elements' crystals and molecules, whose runs had their own cutoff and k-meshes, with no correction. The electrons' responses are plain r²SCAN's. The spectrum is our DFT code's, of independent electrons on a 2×2×2 mesh, with the empty bands raised by HSE06's shift. Tauc's line is fitted where α is 100,000 to 400,000 per cm. The index is at 1550 nm, from that spectrum alone. The index leaves out the defects' absorption, below the Tauc gap or under 0.25 eV in r²SCAN. From that cut up to the foot of the range of Tauc's fit, or to 0.2 eV above the cut if that is higher, ε₂ is capped by a curve of Tauc's form, (1 − cut/E)², which is scaled to meet the spectrum there, so that ε₂ falls to zero with no step. That shape is a choice. The index's standard error holds the cut and the cap still. A nearly gapless cell's index can be a fifth from the others'. In plain r²SCAN the mean gap of the cells is 0.62 eV at Γ, but 0.41 eV on the spectrum's mesh, so a gap at Γ can overstate a cell's band gap.", "check_against_measurements": {"summary": "Against measurements on chalcogenide films and glasses, this method's mean error, and its root-mean-square error in a change, were: density 3% low and 4% (32 cases, and 1 with no value); Young's modulus 14% low and 20% (32 cases); index 7% high and 11% (18 cases); dielectric constant κ 4% high and 24% (8 cases, and 2 with no value); Tauc gap 22% low and 29% (27 cases). Over amorphous materials of all sorts, they were 1% high and 2% for 50 bond lengths, and 1% high and 13% for 53 coordination numbers. Between like materials the Tauc gap did no better than predicting no change. There were too few cases to judge dielectric constant κ. No formation energy or thermal conductivity was compared. The check didn't have the cap on the spectrum, or our DFT code's relaxation, spectra and levels, so the errors with those are untested.", "properties": {"density": {"bar": "met", "least_change_taken_as_resolved": "10%"}, "Young's modulus": {"bar": "missed, with an error in a change of 20%, against a bar of 13% and 44% for predicting no change", "least_change_taken_as_resolved": "22%"}, "refractive index": {"bar": "missed, with an error in a change of 11%, against a bar of 3.5% and 22% for predicting no change", "least_change_taken_as_resolved": "13%"}, "mean bond length": {"bar": "missed, with an error in a change of 2.7% among films, against a bar of 2% and 22% for predicting no change", "least_change_taken_as_resolved": "4%"}, "mean coordination number": {"bar": "missed, with an error in a change of 13% (15% among films), against a bar of 10% and 69% for predicting no change", "least_change_taken_as_resolved": "17%"}}, "failed": {"Tauc gap, between like materials": "an error in a change of 29%, against a bar of 9% and 24% for predicting no change"}}, "density_g_per_cm3": {"mean": 5.204, "standard_error": 0.018, "cells": 6}, "youngs_modulus_gpa": null, "refractive_index": {"mean": 3.72, "standard_error": 0.044, "cells": 6}, "static_dielectric_constant": {"mean": 20.261, "standard_error": 2.15, "cells": 2}, "tauc_gap_ev": {"mean": 0.82, "standard_error": 0.037, "cells": 6}, "mean_coordination": {"mean": 2.737, "standard_error": 0.012, "cells": 6}, "mean_bond_length_angstrom": {"mean": 2.626, "standard_error": 0.003, "cells": 6}, "formation_energy_ev_per_atom": {"mean": -0.106, "standard_error": 0.002, "cells": 6}, "reuss_lower_bound_on_youngs_modulus_gpa": null, "neighbours": {"Ge": {"Ge": {"number": 0.238, "median_distance_angstrom": 2.495}, "Sb": {"number": 0.75, "median_distance_angstrom": 2.69}, "Se": {"number": 2.798, "median_distance_angstrom": 2.4}}, "Sb": {"Ge": {"number": 0.262, "median_distance_angstrom": 2.69}, "Sb": {"number": 1.425, "median_distance_angstrom": 2.911}, "Se": {"number": 1.425, "median_distance_angstrom": 2.632}}, "Se": {"Ge": {"number": 0.851, "median_distance_angstrom": 2.4}, "Sb": {"number": 1.239, "median_distance_angstrom": 2.632}}}, "spectrum": {"note": "Near and below the gap it includes the defect states that so fast a quench leaves. There one cell's transition can dominate, and so coarse a mesh can exaggerate it. Points that those lowest transitions dominate are left out.", "photon_energy_ev": [0.8, 1.3, 1.8, 2.3, 2.8, 3.3, 3.8], "epsilon_2": [2.064, 4.265, 7.711, 10.533, 12.971, 13.914, 13.611]}, "each_cells_hse06_gap_between_levels_at_gamma_ev": [0.767, 0.957, 1.094, 0.417, 0.74, 0.975], "hse06_shift_of_the_spectrum_ev": 0.298, "each_cells_refractive_index": [3.608, 3.608, 3.668, 3.812, 3.751, 3.865], "notes_on_the_results": {"why_null": "Values of youngs_modulus_gpa and reuss_lower_bound_on_youngs_modulus_gpa that aren't known to be sound are left out.", "remarks": ["Cell 2 gave no response to a field. The electrons didn't reach self-consistency.", "Cell 4 gave no response to a field. As VASP had left it, its gap in r²SCAN is under 0.25 eV, which is too narrow for a finite field.", "HSE06's highest filled and lowest empty levels at Γ may be a defect's.", "HSE06's shift is how much further apart it puts the six levels on each side of the gap, on average, than r²SCAN does.", "Tauc's line is fitted to the cells' mean r²SCAN spectrum of independent electrons, raised by HSE06's shift, where α is 100,000 to 400,000 cm⁻¹.", "The cells that have a spectrum have a mean density of 5.204 g/cm³.", "The index depends on the place and the shape of its cut. With a linear ramp from 0.2 eV below the cut to 0.2 eV above it, in place of the cap, it would be 3.831."]}, "run_times": ["melt and quench on a learned NEP in LAMMPS, and an anneal on PET-MAD-S 1.6, 6 runs (100 atoms): 788 to 822 s each on 4 vCPUs (Intel Xeon).", "r²SCAN+rVV10 relaxation in our DFT code, 6 runs (100 atoms): 101 to 279 s each on 8 vCPUs (AMD EPYC).", "r²SCAN optical spectrum and HSE06 levels in our DFT code, 6 runs (100 atoms): 116 to 159 s each on 16 vCPUs (AMD EPYC)."]}